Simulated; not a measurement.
{"formula": "Ce3Os", "space_group": "Pnma", "property": "Mössbauer parameters", "of": {"nucleus": "189Os"}, "method": {"name": "r²SCAN", "program": "dft", "known_error": "These runs use the DFT code's usual PAW data, as the ground state did."}, "notes": ["The parameters are for atoms at rest. Velocities are for the γ ray of 36.2 keV. The coupling is eQVzz, for the ground level's tabulated quadrupole moment Q of +860 mb (Stone, IAEA, INDC(NDS)-0833, 2021).", "The hyperfine field rests on the calculated magnetic order, leaves out its orbital and dipolar parts, which can be as large, and isn't given as a value. It has hardly been tested at this nucleus, and may be several times off.", "The isomer shift is against a source of ¹⁸⁹Ir, from the density at the nucleus by a straight line that is fitted to the measured shifts of 5 sites. So few sites, none of them in an alloy, make the known error itself unsure, and three of them are complex ions, which we calculated in salts of our own choice. We haven't compared this nucleus's calculated couplings with measured ones.", "Spin–orbit coupling is left out, which can move the gradients at and beside Ce and Os. In our tests it moved some heavy elements' by next to nothing, and Bi's in Bi₂Se₃ by over half.", "The gradients are those of the magnetic state, whose order, uneven filling of the orbitals or slight distortion can give a site a gradient or an asymmetry that the structure's symmetry forbids.", "The remaining notes are on the crystal's structure and ground state.", "r²SCAN leaves the 4f electron of trivalent Ce at the Fermi level, which can make an insulator a metal. A partly filled 4f shell has several states in r²SCAN, and a calculation can end in one that is up to 0.1 eV per atom above the lowest.", "r²SCAN can give a metal moments that are too large, or that the real one lacks, and can choose the wrong order."], "structure": {"cell": {"a": 7.2, "b": 9.82, "c": 6.395}, "sites": [["Ce", "4c", 0.0573, 0.25, 0.1373], ["Ce", "8d", 0.165, 0.0654, 0.6613], ["Os", "4c", 0.374, 0.25, 0.9549]], "relaxed_in": "r²SCAN", "starting_structure": "a calculated one from the Materials Project"}, "values": {"sites": {"Os": {"isomer_shift_mm_per_s": -2.7, "quadrupole_coupling_mm_per_s": 23.35, "Vzz_1e21_V_per_m2": 32.8, "asymmetry": 0.1, "Vzz_axis": "towards a neighbouring Ce", "contact_hyperfine_field_T": null}}}, "ground_state": {"method": "r²SCAN", "program": "dft", "energy_above_hull_meV_per_atom": 16, "magnetic_order": "ferromagnetic"}, "notes_on_the_results": {"notes": ["At Os the calculation gives a contact hyperfine field of −16.7 T, counted as positive along the crystal's net spin moment.", "By Löwdin's projections in the DFT code, Os's d orbitals hold 7.07 electrons, and dxy + dx²−y² − (dxz + dyz)/2 − dz² is +0.04, with z along the axis of Vzz. These counts move charge from anions to cations, so they compare only between sites with like neighbours, and to about 0.03 electron. A positive imbalance makes Vzz more positive, but uneven p orbitals, which aren't counted, often outweigh it."]}, "run_times": {"this_property": ["r²SCAN single point with electric field gradients (16 atoms, 420 k-points, spin-polarised): 3.0 min on 16 vCPUs (Intel Xeon).", "r²SCAN single point with electric field gradients on a coarser k-mesh as a check (16 atoms, 200 k-points, spin-polarised): 3.8 min on 16 vCPUs (Intel Xeon).", "r²SCAN single point (16 atoms, 200 k-points, spin-polarised): 13 min on 16 vCPUs (AMD EPYC).", "Together these used 5.4 vCPU-hours."]}}